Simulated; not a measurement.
{"formula": "Y2ZnSb", "space_group": "Amm2", "property": "relaxed structure and formation energy", "method": {"name": "r²SCAN+rVV10", "program": "dft", "known_error": "On compounds with a large volume per atom in our tests, it missed measured formation enthalpies by 0.06 eV per atom and volumes by 1.7% on average. Its competing phases and elements may have used any of our builds. Put on one zero, their energies agreed within 0.13 meV per atom in nine of ten, but about one magnetic run in fifty ended in another state."}, "notes": ["A learned potential took the relaxation's first steps, and DFT finished it. No distortion of lower symmetry was looked for, except any that an order of spins or orbitals brings, so the crystal may be unstable against one.", "The values with spin–orbit coupling rest on a further run, with no atom moved. All the others leave it out.", "The hull is built from a list of measured and predicted phases of these elements, in the same method. Most of those were relaxed by a learned potential and then loosely by DFT, which in a few left the potential's cell as it was.", "In our tests the cohesive energies of 22 transition metals missed by 0.4 eV per atom on average, and a compound carries its elements' errors in proportion.", "The states at the Fermi level are averaged over about 0.1 eV.", "A label such as Y1 counts that element's sites, in the structure's order.", "The formation energy is relative to hcp Y (ferromagnetic in r²SCAN+rVV10, unlike the real metal; the moments lower that metal by about 40 meV per Y atom), hcp Zn and rhombohedral Sb.", "Our list of phases has no other structure of this formula, so none was compared."], "structure": {"cell": {"a": 4.153, "b": 4.333, "c": 11.16}, "sites": [["Y", "2a", 0, 0, 0], ["Y", "2b", 0.5, 0, 0.2856], ["Zn", "2a", 0, 0, 0.7366], ["Sb", "2b", 0.5, 0, 0.5684]], "relaxed_in": "r²SCAN+rVV10", "before_relaxation": {"source": "a calculated one from the Alexandria database", "space_group": "Amm2", "cell": {"a": 4.175, "b": 4.377, "c": 11.233}, "sites": [["Y", "2a", 0, 0, 0], ["Y", "2b", 0.5, 0, 0.2845], ["Zn", "2a", 0, 0, 0.7366], ["Sb", "2b", 0.5, 0, 0.5666]]}}, "values": {"formation_energy_eV_per_atom": -0.854, "energy_above_hull_meV_per_atom": 49, "cohesive_energy_eV_per_atom": 4.15, "band_gap_eV": 0.0, "states_at_fermi_level_per_eV_per_atom": 0.62, "unenhanced_sommerfeld_coefficient_mJ_per_K2_per_mol_of_atoms": 1.47, "density_g_per_cm3": 6.04, "volume_Å3_per_atom": 25.1, "magnetic_order": "none", "formation_energy_with_spin_orbit_eV_per_atom": -0.854, "band_gap_with_spin_orbit_eV": 0.0, "states_at_fermi_level_with_spin_orbit_per_eV_per_atom": 0.62, "dimensions_of_bonding": 3, "is_polar": true, "nearest_neighbours_Å": {"Zn–Sb": 2.8, "Y–Zn": 2.94}, "neighbours": {"Y1": "3 Zn (1 at 2.94 and 2 at 3.42 Å), 4 Sb at 3.10 Å and 6 Y (2 at 3.80 and 4 at 3.84 Å)", "Y2": "4 Zn at 3.05 Å, 3 Sb (1 at 3.16 and 2 at 3.25 Å) and 6 Y (2 at 3.80 and 4 at 3.84 Å)", "Zn": "2 Sb at 2.80 Å and 7 Y (1 at 2.94, 4 at 3.05 and 2 at 3.42 Å)", "Sb": "2 Zn at 2.80 Å (96° apart) and 7 Y (4 at 3.10, 1 at 3.16 and 2 at 3.25 Å)"}, "lowest_mixture_of_other_formulas": [{"formula": "Y5Sb3", "space_group": "P6_3/mcm", "share_of_atoms": 0.5, "formation_energy_eV_per_atom": -1.117, "structure_is_from": "the Materials Project"}, {"formula": "YZn2", "space_group": "Imma", "share_of_atoms": 0.375, "formation_energy_eV_per_atom": -0.451, "structure_is_by_analogy": true}, {"formula": "YSb", "space_group": "Fm-3m", "share_of_atoms": 0.125, "formation_energy_eV_per_atom": -1.405, "structure_is_from": "the Materials Project"}], "energy_above_that_mixture_meV_per_atom": 49}, "notes_on_the_results": {"notes": ["No lower state came from starting with parallel or opposed spins."]}, "run_times": {"relaxation_and_ground_state": ["The learned potential PET-MAD, first guess at the structure, which DFT may not use (4 atoms): 12 s on 4 vCPUs (AMD EPYC).", "r²SCAN+rVV10 single point, 9 runs: from 5 s (4 atoms, 336 k-points, light settings) to 27 s (8 atoms, 168 k-points, spin-polarised, light settings) on 4 vCPUs (AMD EPYC), summing to 2.6 min.", "r²SCAN+rVV10 single point, 2 runs (8 atoms, 192 k-points, spin-polarised, light settings): 11 to 14 s each on 16 vCPUs (AMD EPYC).", "r²SCAN+rVV10 relaxation (4 atoms, 420 k-points, 5 steps): 18 s on 4 vCPUs (AMD EPYC).", "r²SCAN+rVV10 relaxation (4 atoms, 2,048 k-points, 5 steps): 22 s on 16 vCPUs (AMD EPYC).", "r²SCAN+rVV10 single point with band energies (4 atoms, 480 k-points, bands at 347 k-points): 6 s on 16 vCPUs (AMD EPYC).", "r²SCAN+rVV10 single point with density of states (4 atoms, 1,792 k-points): 12 s on 16 vCPUs (AMD EPYC).", "r²SCAN+rVV10+SOC single point with density of states (4 atoms, 1,792 k-points): 35 s on 16 vCPUs (AMD EPYC).", "Together these used 39 vCPU-minutes."]}}